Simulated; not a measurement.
{"formula": "YCo5Ga7", "space_group": "Imm2", "property": "magnetic ground state among collinear orders", "method": {"name": "r²SCAN", "program": "dft", "known_error": "On metals of V to Ni other than oxides and halides in our tests, it told rightly whether a magnet has a net moment or is an antiferromagnet in 82 of 96, made strong magnets' net moments 14% too large on average, and gave moments to 13 of 22 that have no magnetic order. Its competing phases and elements may have used any of our builds. Put on one zero, their energies agreed within 0.13 meV per atom in nine of ten, but about one magnetic run in fifty ended in another state."}, "notes": ["The moments are spins alone, and a site's is that within a sphere whose radius is about 0.4 of its atom's shortest bond.", "A label such as Co1 counts that element's sites, in the structure's order.", "Moments that are too large can reverse the polarisation's sign, as they do in iron.", "r²SCAN puts the magnetic metals Cr, Fe and Co too low in energy beside many of their compounds, so one that has been made can seem unstable, most of all where that element is among its competing phases.", "In our tests r²SCAN made most magnetic metals' net moments too large, a few by over half. A weak moment can be several times too large, and even a large one may not be real."], "caution": "Some of these results are doubtful; see the notes after them.", "values": {"magnetic_order": "ferromagnetic", "kind_of_order_is_decided_in_this_method": true, "net_moment_μB_per_formula_unit": 6.45, "magnetisation_T": 0.41, "site_moments_μB": {"Co1": 1.43, "Co2": 1.44, "Ga1": -0.03, "Ga2": -0.04, "Ga4": -0.03}, "spin_polarisation_at_fermi_level_percent": -34, "list_of_orders": [{"order": "parallel spins", "energy_meV_per_magnetic_atom": 0}, {"order": "spins opposed in none of the Co2–Co2 pairs at 2.41 Å, none of the Co1–Co2 pairs at 2.56 Å, 2/3 of the Co2–Co2 pairs at 4.24 Å and all of the Co1–Co2 pairs at 4.74 Å", "energy_meV_per_magnetic_atom": 6.9}, {"order": "spins opposed in none of the Co2–Co2 pairs at 2.41 Å, none of the Co1–Co2 pairs at 2.56 Å, 2/3 of the Co2–Co2 pairs at 4.24 Å and half of the Co1–Co2 pairs at 4.74 Å", "energy_meV_per_magnetic_atom": 12.7}, {"order": "spins opposed in all of the Co2–Co2 pairs at 2.41 Å, none of the Co1–Co2 pairs at 2.56 Å, 2/3 of the Co2–Co2 pairs at 4.24 Å and half of the Co1–Co2 pairs at 4.74 Å", "energy_meV_per_magnetic_atom": 80}]}, "structure": {"cell": {"a": 4.932, "b": 8.659, "c": 8.496}, "sites": [["Y", "2a", 0, 0, 0], ["Co", "2b", 0, 0.5, 0.275], ["Co", "8e", 0.2445, 0.2556, 0.7526], ["Ga", "2a", 0, 0, 0.3531], ["Ga", "2a", 0, 0, 0.662], ["Ga", "2b", 0, 0.5, 0.7336], ["Ga", "4d", 0, 0.2988, 0.4931], ["Ga", "4d", 0, 0.3466, 0.0175]], "relaxed_in": "r²SCAN", "starting_structure": "a calculated one from the Alexandria database"}, "ground_state": {"method": "r²SCAN", "program": "dft", "energy_above_hull_meV_per_atom": 39}, "notes_on_the_results": {"notes": ["By their coarse meshes of k-points, the list's energies can be several meV off.", "The polarisation is averaged over about 0.1 eV, and is negative since it favours the minority spin.", "This is the lowest state found from 12 collinear starts. The list's distances and energies, per Co, are from rougher runs with fewer k-points, on the structure relaxed from parallel spins. With the two compared states relaxed and with the full k-points, the best other state lies 6.7 meV per Co higher. The list leaves out further states, from +35 up."]}}